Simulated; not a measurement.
{"formula": "Mg3NiPd2In3", "space_group": "P-62m", "property": "electric field gradients and quadrupole couplings", "method": {"name": "r²SCAN", "program": "our DFT code", "known_error": "In our tests on 74 crystals, 83 quadrupole couplings of various elements lay typically 10% from the measured ones, and within 25% four times in five, though small ones can be far off."}, "notes": ["The gradients are for atoms at rest. Vzz is the tensor's principal value of largest size. A coupling is the size of eQVzz/h, for the isotope's tabulated quadrupole moment Q (Stone, IAEA, INDC(NDS)-0833, 2021).", "Spin–orbit coupling is left out, which can move the gradients at and beside In. In our tests it moved some heavy elements' by next to nothing, and Bi's in Bi₂Se₃ by over half.", "The gradient at Ni is less sure than the known error says. In our repeats of gradients over 0.3 × 10²¹ V/m² that passed our other checks, our DFT code's and VASP's sizes differed by over a quarter at 17 of 48 sites of Ni and 12 of 44 of Ir, against 4% of all others."], "caution": "Some of these results are doubtful; see the notes after them.", "structure": {"cell": {"a": 7.578, "c": 3.258}, "sites": [["Mg", "3f", 0.3914, 0, 0], ["Ni", "1a", 0, 0, 0], ["Pd", "2d", "1/3", "2/3", 0.5], ["In", "3g", 0.7288, 0, 0.5]], "relaxed_in": "r²SCAN", "starting_structure": "a calculated one from the Alexandria database"}, "values": {"sites": {"Mg": {"Vzz_1e21_V_per_m2": -0.65, "asymmetry": 0.76, "isotope": "25Mg", "quadrupole_coupling_size_MHz": 3.1, "highest_NQR_line_MHz": 0.854}, "Ni": {"Vzz_1e21_V_per_m2": 2.27, "asymmetry": 0.0, "isotope": "61Ni", "quadrupole_coupling_size_MHz": 8.88, "highest_NQR_line_MHz": 4.44}, "Pd": {"Vzz_1e21_V_per_m2": null}, "In": {"Vzz_1e21_V_per_m2": -7.87, "asymmetry": 0.41, "Vzz_axis": "at right angles to c", "isotope": "115In", "quadrupole_coupling_size_MHz": 147, "highest_NQR_line_MHz": 24.1}}}, "ground_state": {"method": "r²SCAN", "program": "our DFT code", "energy_above_hull_meV_per_atom": 13, "magnetic_order": "none"}, "notes_on_the_results": {"notes": ["In 10²¹ V/m², Vzz comes out as +0.28 (asymmetry 0.00) at Pd. That isn't given as a value, since it changes much with the k-points.", "By Löwdin's projections, In's p orbital along the axis of Vzz holds 0.95 electrons, and the two across it 0.88 each on average. These counts move charge from anions to cations, so they compare only between sites with like neighbours, and to about 0.03 electron. In our tests an imbalance of under 0.2 electron followed the gradient poorly.", "At Mg and Ni, a coarser mesh of k-points may change the gradient by up to a quarter, or by 0.04 × 10²¹ V/m² where it is small."]}, "run_times": {"this_property": ["Our DFT code, r²SCAN single point with electric field gradients (9 atoms, 3,025 k-points): 21 s on 16 vCPUs (AMD EPYC).", "Our DFT code, r²SCAN single point with electric field gradients (9 atoms, 1,620 k-points): 49 s on 4 vCPUs (AMD EPYC).", "Our DFT code, r²SCAN single point (9 atoms, 735 k-points): 39 s on 4 vCPUs (AMD EPYC).", "Together these used 11 vCPU-minutes."]}}